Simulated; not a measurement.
{"formula": "MnRhIrPt", "space_group": "Pmmm", "property": "magnetic ground state among collinear orders", "method": {"name": "r²SCAN", "program": "dft", "known_error": "On metals of V to Ni other than oxides and halides in our tests, it told rightly whether a magnet has a net moment or is an antiferromagnet in 82 of 96, made strong magnets' net moments 14% too large on average, and gave moments to 13 of 22 that have no magnetic order. Its competing phases and elements may have used any of our builds. Put on one zero, their energies agreed within 0.13 meV per atom in nine of ten, but about one magnetic run in fifty ended in another state."}, "notes": ["The moments are spins alone, and a site's is that within a sphere whose radius is about 0.4 of its atom's shortest bond.", "The values with spin–orbit coupling rest on a further run, with no atom moved and the spins started along c. All the others leave it out.", "Plain r²SCAN's moments in the antiferromagnetic metals that we tested were about right where the measured ones are large, but 1 to 2 μB too high where those are about 2 μB or less. Plain r²SCAN also gives moments, small or large, to many metals that have no magnetic order."], "caution": "Some of these results are doubtful; see the notes after them.", "structure": {"cell": {"a": 3.826, "b": 3.826, "c": 3.873}, "sites": [["Mn", "1a", 0, 0, 0], ["Rh", "1d", 0.5, 0, 0.5], ["Ir", "1f", 0.5, 0.5, 0], ["Pt", "1g", 0, 0.5, 0.5]], "relaxed_in": "r²SCAN", "starting_structure": "a calculated one from the Alexandria database"}, "values": {"magnetic_order": "antiferromagnetic", "kind_of_order_is_decided_in_this_method": true, "net_moment_μB_per_formula_unit": 0.0, "site_moments_μB": {"Mn": [3.77, -3.77]}, "with_spin_orbit": {"sizes_of_spin_moments_μB": {"Mn": 3.76}}, "without_it_on_the_same_k_points": {"sizes_of_spin_moments_μB": {"Mn": 3.77}}, "list_of_orders": [{"order": "the ground state's order (spins opposed in none of the Mn–Mn pairs at 3.83 Å and all at 3.87 Å)", "energy_meV_per_magnetic_atom": -93}, {"order": "spins opposed in half of the Mn–Mn pairs at 3.83 Å and none at 3.87 Å", "energy_meV_per_magnetic_atom": -78}, {"order": "spins opposed in all of the Mn–Mn pairs at 3.83 Å and none at 3.87 Å", "energy_meV_per_magnetic_atom": -57}, {"order": "spins opposed in half of the Mn–Mn pairs at 3.83 Å and all at 3.87 Å", "energy_meV_per_magnetic_atom": -21}, {"order": "parallel spins", "energy_meV_per_magnetic_atom": 0}]}, "ground_state": {"method": "r²SCAN", "program": "dft", "energy_above_hull_meV_per_atom": 78}, "notes_on_the_results": {"notes": ["By their coarse meshes of k-points, the list's energies can be several meV off.", "Spins are parallel out to 3.83 Å, and opposed in all of the Mn–Mn pairs at 3.87 Å and in none at 5.41 Å. The spins form alternating (001) layers, 3.9 Å apart.", "This is the lowest state found from eight collinear starts. The list's distances and energies, per Mn, are from rougher runs with fewer k-points, on the structure relaxed from parallel spins. With the two compared states relaxed and with the full k-points, this state lies 96 meV per Mn below parallel spins. The list leaves out further states, from −18.6 up."]}}